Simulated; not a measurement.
{"title": "Selective deposition: H₂ [hydrogen] on what Mo(C₆H₆)₂ [bis(benzene)molybdenum] leaves on amorphous TiO₂ with 4.1 OH per nm²", "notation": "A star marks what is bound to the surface. ·H marks a molecule or ligand that has taken up a hydrogen. C₆H₆ is benzene. Where an atom is called the face's, it may be the fragment's.", "series": [{"series": "Selective deposition: H₂ [hydrogen] on what Mo(C₆H₆)₂ [bis(benzene)molybdenum] leaves on each surface", "what_changes": "the surface"}, {"series": "Selective deposition: H₂ [hydrogen] on what each precursor leaves on amorphous TiO₂ with 4.1 OH per nm²", "what_changes": "the precursor"}, {"series": "Selective deposition: each co-reactant on what Mo(C₆H₆)₂ [bis(benzene)molybdenum] leaves on amorphous TiO₂ with 4.1 OH per nm²", "what_changes": "the co-reactant"}], "method": {"slab": "The slab is a free film of fixed area, which a learned potential quenched from the melt and r²SCAN+rVV10 relaxed. Its lower part is held, and its back is bare. r²SCAN+rVV10 chose the places of three split water molecules on top, and found none of the potential's annealed forms lower. It carries the product of the fastest first reaction that was found, Mo(C₆H₆)₂ → Mo(C₆H₆)* + C₆H₆. For this record DFT relaxed all but the 47 held atoms of the slab's 130 (MoTi₃₆C₆H₁₂O₇₅), in a periodic cell of 13.00 by 13.00 Å at 120° (1.46 nm²) that is 30 Å high.", "dft": "Plane-wave PAW DFT, with a cutoff of 540 eV (around which the plane waves fade out), the Γ point alone, Gaussian smearing of 0.01 eV and a dipole correction. Each gas is one molecule in a box, at the same cutoff. Structures were converged on r²SCAN+rVV10's own forces, to 0.03 eV/Å unless a doubt says otherwise, by our optimiser, in which a learned potential only chooses the next point. Each energy is then a single point with a search for lower electronic states, magnetic ones included. The values in HSE06-D3(BJ), optB88-vdW and rev-vdW-DF2 are such single points on r²SCAN+rVV10's structures, and not those methods' own minima or saddles. ωB97M-V was run only where r²SCAN+rVV10 gives the slab a gap of over 1.2 eV in all the states concerned.", "search_for_poses": "The bound state is the lowest unreacted one that the searches for reactions met, so only places near the reacting sites were tried.", "search_for_reactions": "The sorts of reaction were chosen by rule, from the molecule's groups and the face's sites. Each was searched with the potential PET-MAD (PET-MAD-S 1.6, learned from r²SCAN without spin), with D3(BJ) added, from many docked starts at a few sites of each kind, by climbing from half-made bonds and by driving them. A second search with a learned potential proposed further paths. DFT followed the likeliest paths of the likeliest sorts, going by their tops and by how firmly their products are held. A product is its own path's, and a lower one may lie at another site. A saddle has a negative curvature in DFT, and was followed down on both sides. No barrier was searched for between the gas, the bound state and a path's own start. A lower path, or another reaction altogether, may exist.", "warnings": "The optimiser's points go through the program's interface for dynamics, which can warn of a trajectory's energy whenever the search jumps to an unrelated structure. A real change of electronic state at a given structure shows against its single point, and is then listed as a doubt.", "states": "All of these are r²SCAN+rVV10's, unless a key names another method. An atom's number is its place in the cell, and a bonded neighbour is any atom within about 1.3 times the sum of the covalent radii, which at a saddle can be a mere contact. Energies count from the surface before the step, with any arriving gas far away. An imaginary wavenumber is from DFT's curvature along a direction that the optimiser's model gave, so its size is a lower limit. Atoms' moments are Hirshfeld's. A slab's gap and edges are those of the whole thin slab at its k-points, surface states and underside included, so they aren't the material's own. Where a molecule has no bound empty level, its LUMO is a state of its box. The dipole is the whole cell's, and is positive where its positive end is on top. Lists of vibrations hold the other atoms still, and so can give a smaller imaginary one. Positions are those of the molecule and the atoms that hold it, with the vacuum along +z."}, "known_errors": ["This method's transition states missed our check against measurements: r²SCAN+rVV10 put 18 of 19, mostly of small molecules on silicon and metals, lower against the gas than experiments do, and was off by 0.38 eV on average (76% of their mean size, or 3.7 decades in a rate at 250 °C), and rev-vdW-DF2 by 0.30 eV (59%). A second check judged r²SCAN+rVV10's mean errors by pass marks that we fixed beforehand. Its measurements are mostly of small molecules, and its desorptions mostly of weakly bound ones, near 200 K. The 55 free-energy barriers to desorption from metals were 22% off, mostly too high, which passes, but is no better than guessing one value for all (rev-vdW-DF2 was 30% off, mostly too low, and misses). Without Au and Ag r²SCAN+rVV10's error is 32%, which would miss. The 31 on bare oxides and graphite were 18% off, which passes (rev-vdW-DF2 was 29% off, and misses). The 20 prefactors of desorption were 1.5 decades off, mostly too high, which only just passes, but is no better than guessing one value for all. The 16 free-energy barriers to a first reaction on metals were 26% off, mostly too low, which misses (rev-vdW-DF2 was 26% off, mostly too low, and misses). The 14 free-energy barriers to a layer's decomposition on metals were 51% off, mostly too high, which misses, and is no better than guessing one value for all (rev-vdW-DF2 was 50% off, and misses). The worst was four times too high, in a perfect layer that left its fragments no free site, and 3 more layers gave no value. The 10 chances that a precursor reacts at a collision were 4.2 decades off, too high in 8, which misses, and is no better than guessing one value for all (rev-vdW-DF2 was 4.0 decades off, too high in 8, and misses). About half of those references are our estimates from the dose that saturates a face, whereas the calculation is for its best site. The 12 chances that H₂ or CH₄ reacts at a collision with a metal were 1.6 decades off, too high in 12, which passes (rev-vdW-DF2 was 1.0 decades off, too high in 10, and passes). The 43 full layers' densities were 27% off, which misses. On metals the outcome was right for 42 of 43 molecules that react on heating, and 18 of 27 that leave whole, which misses. Another 5 of its slowest cases hadn't ended. No rate was checked for a precursor of Mo, Ru or Hf, on a native oxide, or for any precursor on a layer.", "In r²SCAN+rVV10, 39 bound states moved by 0.02 eV on average (1% of the binding), and by 0.2 eV at most. The tops of 34 fastest reactions moved by 0.11 eV (11% of the barrier): four were lower by 0.1 to 0.5 eV, and three were higher, the worst by 0.8 and 1.2 eV. Once a slower reaction's top fell by 0.5 eV, which made it the fastest. Both searches share their potentials and their rules for sites, so they can miss the same path.", "Outside the rates, energies are electronic ones, extrapolated to no smearing, with no zero-point, thermal or entropy terms and no spin–orbit coupling. They hold for this slab and coverage, and the slab's size wasn't varied for this case.", "The face is one ideal slab, without steps, defects or impurities other than any that its description names, and it carries one such molecule in each cell.", "These are calculated steps on ideal slabs, and no forecast of whether or where a film grows, even where the methods agree. A rule that we built on such steps called 22 of 50 published cases of selective deposition rightly (44%), where always saying “no selectivity” gets 25."], "doubts": ["The fragment is taken as given. By r²SCAN+rVV10 at 250 °C and 10 Pa it forms at 10^1.8 s⁻¹ for each site. That first reaction has doubts of its own."], "binding": {"value": {"quantity": "adsorption energy, which is negative where it binds. With its sign turned it's the barrier to desorption, if none lies in the way of adsorption", "eV": {"r²SCAN+rVV10": -0.36, "HSE06-D3(BJ)": -0.38, "optB88-vdW": -0.23, "rev-vdW-DF2": -0.24}, "agreement": "The slab's 4 methods with dispersion agree on the sign, and span 0.15 eV, or 42% of r²SCAN+rVV10's value."}, "held_by": "2 bonds between its H and the face's Mo", "shortest_distances_Å": {"its H to the face's Mo": 1.9}, "its_most_stretched_bond": "H–H, by 10%", "states": {"the surface alone": {"bonded_neighbours_Å": {"Mo118": "O86 2.04, O92 2.07, C120 2.19, C121 2.19, C124 2.21, C123 2.22, C119 2.28, C122 2.29"}, "bader_charges_e": {"Mo118": 1.28}, "gap_eV": {"r²SCAN+rVV10": 0.59, "HSE06-D3(BJ)": 1.25}, "band_edges_from_the_vacuum_eV": {"r²SCAN+rVV10": {"highest_filled": -4.7, "lowest_empty": -4.11}, "HSE06-D3(BJ)": {"highest_filled": -4.95, "lowest_empty": -3.7}}, "dipole_e_Å": 0.68}, "the free molecule": {"bonded_neighbours_Å": {"H131": "H132 0.74", "H132": "H131 0.74"}, "bader_charges_e": {"H131": 0.0, "H132": 0.0}, "homo_lumo_gap_eV": {"r²SCAN+rVV10": 10.91, "HSE06-D3(BJ)": 11.49}}, "the bound molecule": {"bonded_neighbours_Å": {"Mo118": "H131 1.90, H132 1.94, O86 2.10, O92 2.13, C120 2.24, C123 2.24, C124 2.25, C121 2.26, C122 2.28, C119 2.30", "H131": "H132 0.82, Mo118 1.90", "H132": "H131 0.82, Mo118 1.94"}, "bader_charges_e": {"Mo118": 1.23, "H131": -0.04, "H132": -0.02, "sum over the atoms from the gas": -0.06}, "gap_eV": {"r²SCAN+rVV10": 0.84, "HSE06-D3(BJ)": 1.63}, "dipole_e_Å": 0.86}}, "vibrations": {"method": "r²SCAN+rVV10, harmonic, with imaginary wavenumbers written as negative", "moving_atoms": "H2", "zero_point_energy_less_the_reactants_eV": 0.16, "wavenumbers_per_cm": [3244, 1474, 823, 631, 510, 374]}, "positions_Å": "Mo118 6.25 3.65 17.29; H131 7.16 4.99 18.28; H132 7.46 5.15 17.53"}, "notes_on_the_binding": ["In HSE06-D3(BJ) the atoms' moments differ much from r²SCAN+rVV10's in the surface alone."], "reactions": [{"sort": "displacement of the fragment's C₆H₆", "equation": "Mo(C₆H₆)* + H₂ → Mo(H₂)* + C₆H₆, with the co-reactant's H–H bond parted", "reacting_bonds": {"where_the_path's_search_began": "at the grafted Mo", "bonds_to_form": ["Mo118–H132"], "bonds_to_break": ["Mo118–C119", "Mo118–C120", "Mo118–C121", "Mo118–C122", "Mo118–C123", "Mo118–C124"], "pairs_that_the_search_drew_together": ["Mo118–H131"], "bonds_free_to_break_or_stay": ["H131–H132"]}, "outcome": "One saddle was found on the path. After that the atoms had to be dragged into the product's bonding, and fell out of it when they were let go, so the path's end is no minimum.", "doubts": ["Some of these results are doubtful; see the notes after them."], "values": [{"quantity": "barrier, from the bound molecule to the highest saddle", "eV": {"HSE06-D3(BJ)": 1.24, "optB88-vdW": 1.0, "rev-vdW-DF2": 1.13}}, {"quantity": "energy of the highest saddle, from the reactants apart", "eV": {"HSE06-D3(BJ)": 0.87, "optB88-vdW": 0.77, "rev-vdW-DF2": 0.89}}, {"quantity": "reaction energy with the by-product in the gas, from the reactants apart", "eV": {"r²SCAN+rVV10": 1.4, "HSE06-D3(BJ)": 1.39, "optB88-vdW": 1.59, "rev-vdW-DF2": 1.66}, "agreement": "The slab's 4 methods with dispersion agree on the sign, and span 0.27 eV, or 19% of r²SCAN+rVV10's value."}], "notes": ["Where two minima follow each other on the path, the saddle between them wasn't located. They can differ in conformation or in bonding.", "In HSE06-D3(BJ) the atoms' moments differ much from r²SCAN+rVV10's in the surface before the step."], "states": [{"state": "the path's start", "is": "a minimum", "energy_eV": -0.11, "lengths_Å": {"Mo118–H132": 2.0, "Mo118–C119": 2.23, "Mo118–C120": 2.2, "Mo118–C121": 2.23, "Mo118–C122": 2.22, "Mo118–C123": 2.23, "Mo118–C124": 2.21, "Mo118–H131": 2.03, "H131–H132": 0.79}}, {"state": "the saddle", "is": "a saddle", "lengths_Å": {"Mo118–H132": 1.68, "Mo118–C119": 2.38, "Mo118–C120": 2.63, "Mo118–C121": 2.67, "Mo118–C122": 2.62, "Mo118–C123": 2.61, "Mo118–C124": 2.39, "Mo118–H131": 1.66, "H131–H132": 1.51}, "angles_deg": {"C119–Mo118–H132": 82, "C120–Mo118–H132": 112, "C121–Mo118–H132": 138, "C122–Mo118–H132": 131, "C123–Mo118–H132": 100, "C124–Mo118–H132": 75, "H131–H132–Mo118": 63}, "imaginary_wavenumber_per_cm": 103, "bonded_neighbours_Å": {"Mo118": "H131 1.66, H132 1.68, O92 2.07, O86 2.15, O109 2.35, C119 2.38, C124 2.39, C123 2.61, C122 2.62, C120 2.63, C121 2.67", "C119": "H125 1.08, C120 1.41, C124 1.43, Mo118 2.38", "C120": "H126 1.08, C121 1.39, C119 1.41, Mo118 2.63", "C121": "H127 1.08, C120 1.39, C122 1.42, Mo118 2.67", "C122": "H128 1.08, C123 1.39, C121 1.42, Mo118 2.62", "C123": "H129 1.08, C122 1.39, C124 1.41, Mo118 2.61", "C124": "H130 1.08, C123 1.41, C119 1.43, Mo118 2.39", "H131": "Mo118 1.66", "H132": "Mo118 1.68"}, "bader_charges_e": {"Mo118": 1.52, "C119": -0.12, "C120": -0.03, "C121": -0.08, "C122": -0.09, "C123": -0.03, "C124": -0.11, "H131": -0.19, "H132": -0.23}, "moments_muB": {"cell": 0.0, "Mo118": -0.73, "Ti25": 0.36, "Ti79": 0.27}, "gap_eV": {"r²SCAN+rVV10": 0.4, "HSE06-D3(BJ)": 1.23}, "dipole_e_Å": 1.58, "other_bonds_since_the_reactants": "O109–Mo118 formed"}, {"state": "intermediate 1", "is": "a minimum", "energy_eV": 0.46, "lengths_Å": {"Mo118–H132": 1.69, "Mo118–C119": 2.61, "Mo118–C120": 3.18, "Mo118–C121": 3.38, "Mo118–C122": 3.05, "Mo118–C123": 2.6, "Mo118–C124": 2.36, "Mo118–H131": 1.66, "H131–H132": 1.68}, "other_bonds_since_the_reactants": "O109–Mo118 formed"}, {"state": "the path's end", "is": "no minimum, but the point to which the atoms were dragged", "lengths_Å": {"Mo118–H132": 1.69, "Mo118–C119": 3.02, "Mo118–C120": 3.54, "Mo118–C121": 3.75, "Mo118–C122": 3.48, "Mo118–C123": 2.98, "Mo118–C124": 2.71, "Mo118–H131": 1.65, "H131–H132": 1.71}, "other_bonds_since_the_reactants": "O109–Mo118 formed"}, {"state": "the surface after the step", "is": "a minimum", "lengths_Å": {"Mo118–H132": 1.7, "Mo118–H131": 1.71, "H131–H132": 2.01}, "bonded_neighbours_Å": {"Mo118": "H132 1.70, H131 1.71, O92 2.08, O86 2.09, O109 2.19", "H131": "Mo118 1.71", "H132": "Mo118 1.70"}, "bader_charges_e": {"Mo118": 1.47, "H131": -0.36, "H132": -0.34}, "moments_muB": {"cell": -2.0, "Mo118": -2.12, "Ti82": 0.29}, "gap_eV": {"r²SCAN+rVV10": 0.38, "HSE06-D3(BJ)": 1.28}, "band_edges_from_the_vacuum_eV": {"r²SCAN+rVV10": {"highest_filled": -4.9, "lowest_empty": -4.53}, "HSE06-D3(BJ)": {"highest_filled": -5.45, "lowest_empty": -4.17}}, "dipole_e_Å": 0.34, "other_bonds_since_the_reactants": "O109–Mo118 formed"}, {"state": "the leaving gas", "is": "a molecule of C₆H₆", "bonded_neighbours_Å": {"C119": "H125 1.08, C124 1.39, C120 1.39", "C120": "H126 1.08, C121 1.39, C119 1.39", "C121": "H127 1.08, C120 1.39, C122 1.39", "C122": "H128 1.08, C121 1.39, C123 1.39", "C123": "H129 1.08, C124 1.39, C122 1.39", "C124": "H130 1.08, C119 1.39, C123 1.39"}, "bader_charges_e": {"C119": -0.01, "C120": -0.01, "C121": -0.01, "C122": -0.01, "C123": -0.01, "C124": -0.01}, "homo_lumo_gap_eV": {"r²SCAN+rVV10": 5.53, "HSE06-D3(BJ)": 6.27}}], "vibrations_at_its_top": {"method": "r²SCAN+rVV10, harmonic, with imaginary wavenumbers written as negative", "moving_atoms": "C6H8Mo", "zero_point_energy_less_the_reactants_eV": 0.12, "wavenumbers_per_cm": [3210, 3200, 3193, 3183, 3175, 3165, 1990, 1940, 1572, 1528, 1481, 1477, 1367, 1352, 1189, 1172, 1167, 1048, 1028, 1019, 1017, 992, 981, 948, 882, 867, 793, 752, 711, 656, 611, 605, 595, 543, 406, 386, 219, 196, 176, 143, 109, 75, 54, 43, -133]}, "positions_Å": {"the saddle": "Mo118 6.25 4.23 17.44; C119 6.03 2.31 18.83; C120 5.61 1.69 17.64; C121 4.57 2.22 16.91; C122 3.81 3.29 17.45; C123 4.05 3.74 18.75; C124 5.23 3.35 19.41; H125 6.90 1.95 19.37; H126 6.18 0.85 17.25; H127 4.31 1.83 15.93; H128 3.00 3.71 16.87; H129 3.42 4.50 19.18; H130 5.47 3.73 20.39; H131 7.45 5.38 17.36; H132 7.25 4.72 18.69", "the surface after the step": "O86 8.03 3.24 16.68; O92 5.83 4.87 15.66; O109 5.43 6.41 17.72; Mo118 6.84 4.76 17.48; H131 7.89 5.57 18.55; H132 6.84 3.91 18.95"}, "notes_on_the_results": {"doubts": ["The total spin changes between the saddle and intermediate 1. The crossing between the spin states wasn't calculated, and may lie higher or slow the step.", "The total spin changes between intermediate 1 and the path's end. The crossing between the spin states wasn't calculated, and may lie higher or slow the step.", "The total spin changes between the path's end and the products apart. The crossing between the spin states wasn't calculated, and may lie higher or slow the step."]}}, {"sort": "transfer of its hydrogen to the fragment's C₆H₆", "equation": "Mo(C₆H₆)* + H₂ → MoH(C₆H₆·H)*", "reacting_bonds": {"where_the_path's_search_began": "with its hydrogen going to a CH bonded to two C and one Mo", "bonds_to_form": ["H132–C122", "Mo118–H131"], "bonds_to_break": ["H131–H132"], "bonds_free_to_break_or_stay": ["Mo118–C122"]}, "outcome": "Three saddles were found on the path.", "values": [{"quantity": "barrier, from the bound molecule to the highest saddle", "eV": {"r²SCAN+rVV10": 0.56, "HSE06-D3(BJ)": 0.59, "optB88-vdW": 0.53, "rev-vdW-DF2": 0.5}, "agreement": "The slab's 4 methods with dispersion span 0.09 eV, or 16% of r²SCAN+rVV10's value."}, {"quantity": "energy of the highest saddle, from the reactants apart", "eV": {"r²SCAN+rVV10": 0.21, "HSE06-D3(BJ)": 0.22, "optB88-vdW": 0.3, "rev-vdW-DF2": 0.26}, "agreement": "The slab's 4 methods with dispersion agree on the sign, and span 0.09 eV, or 43% of r²SCAN+rVV10's value."}, {"quantity": "reaction energy with all the products on the surface, from the reactants apart", "eV": {"r²SCAN+rVV10": -0.23, "HSE06-D3(BJ)": -0.27, "optB88-vdW": -0.05, "rev-vdW-DF2": -0.06}, "agreement": "The slab's 4 methods with dispersion agree on the sign, and span 0.22 eV, or 96% of r²SCAN+rVV10's value."}], "notes": ["Where two minima follow each other on the path, the saddle between them wasn't located. They can differ in conformation or in bonding.", "In HSE06-D3(BJ) the atoms' moments differ much from r²SCAN+rVV10's in the surface before the step and saddle 1."], "states": [{"state": "saddle 1", "is": "a saddle", "energy_eV": 0.21, "lengths_Å": {"H132–C122": 3.43, "Mo118–H131": 2.67, "H131–H132": 0.77, "Mo118–C122": 2.27}, "angles_deg": {"H131–H132–C122": 158, "Mo118–C122–H132": 39, "H132–H131–Mo118": 44, "C122–Mo118–H131": 114}, "imaginary_wavenumber_per_cm": 161, "bonded_neighbours_Å": {"Mo118": "O86 2.07, O92 2.12, C124 2.19, C120 2.20, C123 2.21, C121 2.21, C119 2.26, C122 2.27", "C122": "H128 1.08, C121 1.41, C123 1.43, Mo118 2.27", "H131": "H132 0.77", "H132": "H131 0.77"}, "bader_charges_e": {"Mo118": 1.32, "C122": -0.13, "H131": 0.0, "H132": -0.03, "sum over the atoms from the gas": -0.03}, "gap_eV": {"r²SCAN+rVV10": 0.33, "HSE06-D3(BJ)": 0.99}, "dipole_e_Å": 0.63}, {"state": "the path's end", "is": "a minimum", "energy_eV": -0.23, "lengths_Å": {"H132–C122": 1.09, "Mo118–H131": 1.74, "H131–H132": 3.87, "Mo118–C122": 2.62}, "bonded_neighbours_Å": {"Mo118": "H131 1.74, O86 2.06, O92 2.11, C121 2.12, C120 2.22, C123 2.24, C124 2.30, C119 2.31, C122 2.62", "C122": "H132 1.09, H128 1.10, C121 1.52, C123 1.54, Mo118 2.62", "H131": "Mo118 1.74, Ti82 2.01", "H132": "C122 1.09"}, "bader_charges_e": {"C122": 0.04, "H131": -0.39, "H132": 0.01, "sum over the atoms from the gas": -0.37}, "gap_eV": {"r²SCAN+rVV10": 1.09, "HSE06-D3(BJ)": 1.97}, "dipole_e_Å": 0.78, "other_bonds_since_the_reactants": "Ti82–H131 formed"}]}, {"sort": "scission of its H–H bond across the fragment's bond to the face", "equation": "Mo(C₆H₆)* + H₂ → MoH(C₆H₆)* + H*, with that H on an atom that held the fragment", "reacting_bonds": {"where_the_path's_search_began": "with its hydrogen going to an O atom bonded to one Mo and two Ti", "bonds_to_form": ["H132–O86", "Mo118–H131"], "bonds_to_break": ["H131–H132"], "bonds_free_to_break_or_stay": ["Mo118–O86"]}, "outcome": "One saddle was found on the path.", "values": [{"quantity": "barrier, from the bound molecule to the highest saddle", "eV": {"r²SCAN+rVV10": 1.45, "HSE06-D3(BJ)": 1.51, "optB88-vdW": 1.44, "rev-vdW-DF2": 1.43}, "agreement": "The slab's 4 methods with dispersion span 0.08 eV, or 6% of r²SCAN+rVV10's value."}, {"quantity": "energy of the highest saddle, from the reactants apart", "eV": {"r²SCAN+rVV10": 1.09, "HSE06-D3(BJ)": 1.13, "optB88-vdW": 1.2, "rev-vdW-DF2": 1.18}, "agreement": "The slab's 4 methods with dispersion agree on the sign, and span 0.11 eV, or 10% of r²SCAN+rVV10's value."}, {"quantity": "reaction energy with all the products on the surface, from the reactants apart", "eV": {"r²SCAN+rVV10": 0.48, "HSE06-D3(BJ)": 0.52, "optB88-vdW": 0.53, "rev-vdW-DF2": 0.5}, "agreement": "The slab's 4 methods with dispersion agree on the sign, and span 0.05 eV, or 10% of r²SCAN+rVV10's value."}], "notes": ["In HSE06-D3(BJ) the atoms' moments differ much from r²SCAN+rVV10's in the surface before the step."], "states": [{"state": "the saddle", "is": "a saddle", "energy_eV": 1.09, "lengths_Å": {"H132–O86": 1.05, "Mo118–H131": 1.8, "H131–H132": 1.37, "Mo118–O86": 2.21}, "angles_deg": {"H131–H132–O86": 139, "Mo118–O86–H132": 70, "H132–H131–Mo118": 81, "O86–Mo118–H131": 68}, "imaginary_wavenumber_per_cm": 684, "bonded_neighbours_Å": {"O86": "H132 1.05, Ti49 1.86, Ti82 2.22, Mo118 2.21", "Mo118": "H131 1.80, H132 2.10, O92 2.14, O86 2.21, C123 2.23, C120 2.26, C124 2.26, C122 2.32, C121 2.32, C119 2.33", "H131": "Mo118 1.80", "H132": "O86 1.05, Mo118 2.10"}, "bader_charges_e": {"O86": -1.26, "Mo118": 1.12, "H131": -0.42, "H132": 0.59, "sum over the atoms from the gas": 0.16}, "gap_eV": {"r²SCAN+rVV10": 0.69, "HSE06-D3(BJ)": 1.32}, "dipole_e_Å": 0.79}, {"state": "the path's end", "is": "a minimum", "energy_eV": 0.48, "lengths_Å": {"H132–O86": 0.96, "Mo118–H131": 1.72, "H131–H132": 2.6, "Mo118–O86": 2.12}, "bonded_neighbours_Å": {"O86": "H132 0.96, Ti49 1.94, Ti82 2.22, Mo118 2.12", "Mo118": "H131 1.72, O92 2.07, O86 2.12, C119 2.23, C122 2.25, C123 2.34, C124 2.34, C121 2.35, C120 2.37", "H131": "Mo118 1.72", "H132": "O86 0.96"}, "bader_charges_e": {"O86": -1.24, "Mo118": 1.16, "H131": -0.37, "H132": 0.62, "sum over the atoms from the gas": 0.26}, "gap_eV": {"r²SCAN+rVV10": 0.83, "HSE06-D3(BJ)": 1.55}, "dipole_e_Å": 1.12}]}], "rates": {"about": "Rates are by transition-state theory, from each named method's energies on r²SCAN+rVV10's structures, with a value for each temperature. The spread is the range of the methods' logarithms. rev-vdW-DF2 and optB88-vdW are close kin, so their agreement shows little. Gases are ideal, with their translation, rigid rotation, symmetry number and spin. Calculated vibrations are r²SCAN+rVV10's harmonic ones, of the whole molecule and of the surface's light atoms that it engages. A small imaginary one counts as real, and any under 50 cm⁻¹ is raised to that. Estimated vibrations come from a rule of ours, which turns a gas's rigid motions into soft vibrations and is fitted to calculated ones, so their prefactors are only typical ones. On 919 calculated states, most of them outside that fit, it misses the free energy's thermal part by 12% on average (about 13-fold in a rate at 280 °C), and by far more with bulky ligands, so it's shifted to match a like calculated state where there is one. Where H₂ meets a precursor's fragment, the estimate for a top or an added product is instead the median of the like calculated ones, which misses those by 7% on average. Every site is taken to cover 0.2 nm², to match the calculated one, to ignore its neighbours and to trap each molecule that strikes it while it's empty. Desorption follows from that by detailed balance. “At once” marks a constant over kT/h, about 10¹³ s⁻¹, where this theory fails and no spread is given. A reaction's rate is how fast an unreacted site is converted for good, if that were its only reaction. A product can fall back until its by-product leaves, or until a further step uses it up, which is assumed to take a second. Only the time that a site spends unreacted is counted, so a rate can exceed that step's. The rate includes the wait for a molecule, so it can't exceed the collisions, and methods that all reach that limit may still differ on the barrier. Tunnelling, other conformers and a weakly bound molecule's free gliding are left out, so the spread isn't the whole error. These are single steps on an ideal face, and not rates of growth.", "celsius": [150, 250, 350, 450], "gas_pressure_Pa": 10, "log10_collisions_with_a_site_per_second": [5.3, 5.2, 5.2, 5.1], "the_whole_molecule": {"vibrations": "calculated", "entropy_of_adsorption_J_per_mol_K_at_250_C_and_1_bar": -124, "desorption": {"log10_prefactor_per_second_at_250_C": 15.5, "log10_rate_constant_per_second": {"r²SCAN+rVV10": [12.4, 13.0, "at once", "at once"], "rev-vdW-DF2": ["at once", "at once", "at once", "at once"], "optB88-vdW": ["at once", "at once", "at once", "at once"], "HSE06-D3(BJ)": [12.2, 12.8, "at once", "at once"]}}, "log10_share_of_sites_taken_if_it_did_not_react": {"r²SCAN+rVV10": [-7.2, -7.8, -8.2, -8.5], "rev-vdW-DF2": [-8.6, -8.9, -9.2, -9.3], "optB88-vdW": [-8.7, -9.0, -9.2, -9.4], "HSE06-D3(BJ)": [-7.0, -7.6, -8.1, -8.4], "spread": [1.7, 1.4, 1.1, 1.0]}}, "reactions": [{"equation": "Mo(C₆H₆)* + H₂ → Mo(H₂)* + C₆H₆, with the co-reactant's H–H bond parted", "vibrations": "calculated", "over_its_transition_state_from_the_bound_molecule": {"log10_prefactor_per_second_at_250_C": 13.5, "log10_rate_constant_per_second": {"rev-vdW-DF2": [0.3, 2.8, 4.5, 5.8], "optB88-vdW": [1.8, 4.0, 5.6, 6.6], "HSE06-D3(BJ)": [-1.1, 1.7, 3.6, 5.0]}}, "log10_chance_that_a_colliding_molecule_reacts_before_it_leaves": {"r²SCAN+rVV10": [-13.3, -10.2, -8.4, -7.3], "rev-vdW-DF2": [-16.4, -12.7, -10.4, -8.9], "optB88-vdW": [-15.5, -12.0, -9.7, -8.2], "HSE06-D3(BJ)": [-13.5, -11.2, -9.7, -8.6], "spread": [3.1, 2.5, 2.0, 1.6]}, "log10_rate_per_site_per_second_if_it_were_the_only_reaction": {"r²SCAN+rVV10": [-8.0, -5.0, -3.2, -2.2], "rev-vdW-DF2": [-11.1, -7.5, -5.2], "optB88-vdW": [-10.2, -6.8, -4.5, -3.1], "HSE06-D3(BJ)": [-8.3, -5.9, -4.5, -3.4]}}, {"equation": "Mo(C₆H₆)* + H₂ → MoH(C₆H₆·H)*", "note": "By r²SCAN+rVV10 at 150 °C its product mostly falls back, so its rate rests on the assumed further step, and would be higher if that is quicker.", "vibrations": "calculated and estimated", "over_its_transition_state_from_the_bound_molecule": {"log10_prefactor_per_second_at_250_C": 13.8, "log10_rate_constant_per_second": {"r²SCAN+rVV10": [7.3, 8.5, 9.4, 10.0], "rev-vdW-DF2": [8.0, 9.1, 9.9, 10.4], "optB88-vdW": [7.7, 8.9, 9.7, 10.2], "HSE06-D3(BJ)": [7.0, 8.3, 9.1, 9.8], "spread": [1.0, 0.8, 0.8, 0.6]}}, "log10_rate_per_site_per_second_if_it_were_the_only_reaction": {"r²SCAN+rVV10": [-9.6, -9.8, -9.9, -10.0], "rev-vdW-DF2": [-11.6, -11.4, -11.2, -11.2], "optB88-vdW": [-11.6, -11.4, -11.3, -11.2], "HSE06-D3(BJ)": [-9.0, -9.3, -9.5, -9.7], "spread": [2.6, 2.1, 1.8]}}, {"equation": "Mo(C₆H₆)* + H₂ → MoH(C₆H₆)* + H*, with that H on an atom that held the fragment", "note": "By r²SCAN+rVV10 at 150 °C its product mostly falls back, so its rate rests on the assumed further step, and would be higher if that is quicker.", "vibrations": "calculated and estimated", "over_its_transition_state_from_the_bound_molecule": {"log10_prefactor_per_second_at_250_C": 13.0, "log10_rate_constant_per_second": {"r²SCAN+rVV10": [-0.6, 1.6, 3.2], "rev-vdW-DF2": [-3.5, -0.3, 1.8, 3.4], "optB88-vdW": [-3.6, -0.5, 1.7, 3.3], "HSE06-D3(BJ)": [-4.5, -1.2, 1.1, 2.8]}}, "log10_rate_per_site_per_second_if_it_were_the_only_reaction": {"r²SCAN+rVV10": [-18.0, -16.6, -15.6, -14.9], "rev-vdW-DF2": [-18.2, -16.8, -15.8, -15.1], "optB88-vdW": [-18.6, -17.1, -16.0, -15.3], "HSE06-D3(BJ)": [-18.5, -17.0, -15.9, -15.2], "spread": [0.6, 0.5, 0.4, 0.4]}}]}, "notes_on_the_results": {"doubts": ["This is one patch of 1.5 nm² of one glass, whose sites differ from each other and from other patches'. It has a hollow about 5 Å deep. In r²SCAN+rVV10 its three water molecules gain 1.35, 1.05 and 0.44 eV in turn, so the last is too weakly bound to stay even in moist air, and the second would probably desorb in a hot, dry reactor."]}, "run_times": ["r²SCAN+rVV10 relaxation, with the learned potential PET-MAD choosing the steps, 14 runs (120 to 132 atoms): 138 to 803 s each on 16 vCPUs (AMD EPYC, Intel Xeon).", "r²SCAN+rVV10 single point, with a search for lower electronic states, 37 runs (120 to 132 atoms): 170 to 767 s each on 16 vCPUs (AMD EPYC, Intel Xeon).", "r²SCAN+rVV10 relaxation of a molecule in the DFT code, with the learned potential PET-MAD choosing the steps, 2 runs (2 to 12 atoms): 13 to 65 s each on 8 vCPUs (AMD EPYC, Intel Xeon).", "r²SCAN+rVV10 single point of a molecule in the DFT code, with a search for lower electronic states, 2 runs (2 to 12 atoms): 18 to 95 s each on 8 vCPUs (AMD EPYC, Intel Xeon).", "search for the step's paths with the learned potential PET-MAD and D3(BJ), 3 runs (132 atoms): 3,598 to 9,400 s each on 16 vCPUs (AMD EPYC, Intel Xeon).", "first guesses at the step's saddles with the learned potential PET-MAD and D3(BJ), 3 runs (132 atoms): 450 to 597 s each on 16 vCPUs (AMD EPYC).", "searches for saddles and their ends with a learned potential, and not DFT, 9 runs (132 atoms): 4 to 192 s each on one shared H100.", "turning groups about their bonds, with no energies, 3 runs: 3 s each on 4 vCPUs (AMD EPYC, Intel Xeon).", "checks of the proposed structures with the learned potential PET-MAD and D3(BJ), 3 runs (132 atoms): 432 to 1,028 s each on 8 vCPUs (AMD EPYC, Intel Xeon).", "r²SCAN+rVV10 search for saddles and their ends in the DFT code, with the learned potential PET-MAD choosing the steps, 4 runs (132 atoms): 1,677 to 13,226 s each on 32 vCPUs (AMD EPYC, Intel Xeon).", "anneals by molecular dynamics, and relaxations with a learned potential, and not DFT, 3 runs (120 to 132 atoms): 16 to 53 s each on one shared H100.", "rev-vdW-DF2 single point of a molecule in the DFT code, with a search for lower electronic states, 2 runs (2 to 12 atoms): 10 to 27 s each on 8 vCPUs (AMD EPYC).", "optB88-vdW single point of a molecule in the DFT code, with a search for lower electronic states, 2 runs (2 to 12 atoms): 10 to 26 s each on 8 vCPUs (AMD EPYC).", "HSE06-D3(BJ) single point of a molecule in the DFT code, with a search for lower electronic states, 2 runs (2 to 12 atoms): 9 to 40 s each on 8 vCPUs (AMD EPYC).", "rev-vdW-DF2 single point, with a search for lower electronic states (130 atoms): 154 s on 16 vCPUs (AMD EPYC).", "optB88-vdW single point, with a search for lower electronic states (130 atoms): 148 s on 16 vCPUs (AMD EPYC).", "HSE06-D3(BJ) single point, with a search for lower electronic states (130 atoms): 942 s on 16 vCPUs (AMD EPYC).", "rev-vdW-DF2 single points on 5 structures in the DFT code, with a search for lower electronic states (132 atoms): 365 s on 16 vCPUs (AMD EPYC).", "optB88-vdW single points on 5 structures in the DFT code, with a search for lower electronic states (132 atoms): 482 s on 16 vCPUs (AMD EPYC).", "HSE06-D3(BJ) single points on 5 structures in the DFT code, with a search for lower electronic states (132 atoms): 4,380 s on 16 vCPUs (AMD EPYC).", "r²SCAN+rVV10 search for saddles and their ends in the DFT code, with the learned potential PET-MAD choosing the steps, 2 runs (132 atoms): 1,328 to 2,320 s each on 16 vCPUs (AMD EPYC).", "rev-vdW-DF2 single points on 3 structures in the DFT code, with a search for lower electronic states, 2 runs (132 atoms): 274 to 378 s each on 16 vCPUs (AMD EPYC).", "optB88-vdW single points on 3 structures in the DFT code, with a search for lower electronic states, 2 runs (132 atoms): 1,221 to 1,271 s each on 16 vCPUs (Intel Xeon).", "HSE06-D3(BJ) single points on 3 structures in the DFT code, with a search for lower electronic states, 2 runs (132 atoms): 3,280 to 6,100 s each on 16 vCPUs (AMD EPYC, Intel Xeon).", "r²SCAN+rVV10 force constants by finite differences in the DFT code, 8 runs (120 to 132 atoms): 102 to 1,374 s each on 16 vCPUs (AMD EPYC).", "r²SCAN+rVV10 force constants by finite differences in the DFT code, 2 runs (2 to 12 atoms): 25 to 338 s each on 8 vCPUs (AMD EPYC)."]}